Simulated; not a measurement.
{"title": "Co-reactant's ligand exchange, on α-cristobalite SiO₂(101) with 4.9 single silanols per nm²: first Ta(NMe₂)₅ binds at O–H and loses NMe₂ as HNMe₂; then H₂O replaces the grafted group's NMe₂ with OH, releasing HNMe₂ (twice); and in this step H₂O replaces the grafted group's NMe₂ with OH, releasing HNMe₂", "sort": "co-reactant's ligand exchange", "process": "Steps of this sort occur in a co-reactant's half-cycle of atomic layer deposition. These molecules and this surface are one of many combinations that were calculated for comparison, and need not be a working process.", "equation": "O–Ta(NMe₂)₂(OH)₂* + H₂O → O–Ta(NMe₂)(OH)₃* + HNMe₂", "notation": "A star marks what is bound to the surface. The atoms before a grafted atom count the surface's hydrogens that its ligands have taken, and it may be bonded to more. NMe₂ is dimethylamido.", "surface": "α-cristobalite SiO₂(101) with 4.9 single silanols per nm², carrying the product of O–H* + Ta(NMe₂)₅ → O–Ta(NMe₂)₄* + HNMe₂, and then of O–Ta(NMe₂)₄* + H₂O → O–Ta(NMe₂)₃(OH)* + HNMe₂, and then of O–Ta(NMe₂)₃(OH)* + H₂O → O–Ta(NMe₂)₂(OH)₂* + HNMe₂. Its Ta atom is bonded to one O and one OH of the face's own", "molecules": ["Ta(NMe₂)₅, pentakis(dimethylamido)tantalum (PDMAT)", "H₂O, water", "HNMe₂, dimethylamine"], "series": [{"series": "on α-cristobalite SiO₂(101) with 4.9 single silanols per nm²: first TaL₅ binds at O–H and loses L as HL; then H₂O replaces the grafted group's L with OH, releasing HL (twice); and in this step H₂O replaces the grafted group's L with OH, releasing HL", "what_changes": "the ligand L", "here": "NMe₂"}, {"series": "on α-cristobalite SiO₂(101) with 4.9 single silanols per nm²: H₂O replaces one NMe₂ of grafted Ta(NMe₂)₅ after another", "what_changes": "the number of ligands already replaced", "here": 2}], "method": {"slab": "The slab was cut from the bulk crystal, with two sheets of tetrahedra. Its lowest layers are held at the bulk's places, and their cut bonds are capped with H. Its top was annealed with the learned potential PET-MAD-S 1.6, and r²SCAN+rVV10 then chose among several forms. The cell has r²SCAN+rVV10's own lattice constants. For this record DFT relaxed all but the 40 held atoms of the slab's 134 (TaSi₃₂C₄H₂₉N₂O₆₆), in a periodic cell of 12.86 by 12.86 Å at 99° (1.63 nm²) that is 27.5 Å high. Any DFT that went into making the slab beforehand, as for its lattice constants, was done in our DFT code, another plane-wave PAW code.", "dft": "Plane-wave PAW DFT in VASP 6.6.1, with a cutoff of 500 eV, the Γ point alone, Gaussian smearing of 0.01 eV and a dipole correction. Each gas is one molecule in a box, at the same cutoff. The PAW datasets are VASP's C_GW_new, H_GW, N_GW_new, O_GW_new, Si and Ta_sv_GW, whose projectors are applied in real space on slabs. Structures were converged on r²SCAN+rVV10's own forces, to 0.03 eV/Å unless a doubt says otherwise, by our optimiser, in which a learned potential only chooses the next point. Each energy is then a single point from a fresh start, with its total moment held at a whole number. Where a closed shell on a slab had orbitals that polarise easily, or a narrow gap, a start with opposed moments was tried too, and a triplet if that won, if the gap was narrow or, in r²SCAN+rVV10, if one atom had filled and empty levels close together. A molecule with a small gap was tried at other total moments. Other methods began from r²SCAN+rVV10's moments, and on a slab kept an open shell's total. The lowest state is given, and that search can miss a lower one. The values in HSE06-D3(BJ), rev-vdW-DF2 and RPBE are such single points on r²SCAN+rVV10's structures, and not those methods' own minima or saddles. RPBE has no dispersion term, so can put a state that dispersion binds, as it does a large adsorbed molecule, far too high. Short launches in RPBE start each run, seed its spins, and print the charges of r²SCAN+rVV10's orbitals, which they then hold still. Their energies and forces, of which VASP can warn, aren't used.", "search": "Paths were searched with the potential PET-MAD (PET-MAD-S 1.6, learned from r²SCAN without spin), with D3(BJ) added. From 6 choices of reacting atoms it relaxed 288 poses with the bonds half made, tried to climb from 33 of them to saddles, and drove the bonds from 20 other starts, and found 42 paths, repeats included. The choices were of these sorts: at the grafted Ta, with the molecule's hydrogen going straight to the NMe₂; at the grafted Ta, with the molecule's proton passed on by an OH bonded to one Si; at the grafted Ta, with the molecule's proton passed on by an OH bonded to one Si and one Ta. A second learned potential made 182 further searches for saddles and relaxed 200 poses of the adsorbed gas. 6 of the lowest paths were then tried in DFT. The record gives one that runs downhill from the gas if there is one, and otherwise the lowest, preferring those without side reactions. Each saddle has a negative curvature in DFT, and was followed down on both sides. A lower path, or another reaction altogether, may exist. Any barrier between the gas and the path's start wasn't searched for in DFT.", "clusters": "A value “on a cluster” is the slab's in HSE06-D3(BJ), plus the named method's less HSE06-D3(BJ)'s on C2H21N2O6Si2Ta, which is cut from each structure around the reacting atoms, with H on its 9 cut bonds. A gas is its own cluster. Those runs are PySCF's, all-electron and scalar-relativistic (X2C), with density fitting and no counterpoise correction. The functionals are in x2c-TZVPPall with added diffuse functions, and the VV10 and rVV10 terms are evaluated on densities that were converged without them. Whatever the cluster leaves out, such as most of a molecule's binding by dispersion, stays the hybrid's. As a test of the cut, the change from r²SCAN+rVV10 to HSE06-D3(BJ) in the barrier differs by 0.00 eV between cluster and slab, or 0% of that value. In six other cases, ωB97M-V's values on a cluster lay a mean 0.07 eV (6%) from its values on the whole slab in our DFT code, mostly binding more, and 0.19 eV (25%) for one adsorption.", "zero_point_terms": "They are harmonic, from the vibrations of 15 atoms at and around the reacting bonds, with all the others held. Each is for r²SCAN+rVV10's own states, and needn't suit a method whose value is between others. None is given for a value whose free molecule isn't wholly among those atoms. DFT's are from central differences of 0.03 Å, which soften the turning of an X–H, so that a free H₂'s or HF's reads up to about 200i cm⁻¹. "}, "known_errors": ["This sort of step missed our check against measurements. Against 4 measured apparent activation energies, of silanes with silica's OH and of water with Al–CH₃, with zero-point terms added, r²SCAN+rVV10 was off by 0.27 eV on average (31% of their mean size), and too low in 2. On the same structures the error was 0.26 eV (30%) in HSE06-D3(BJ), 0.28 eV (33%) in rev-vdW-DF2, 0.48 eV (56%) in RPBE. Of 5 differences over 0.3 eV between those cases, r²SCAN+rVV10 had the right sign in 3, and was off by 0.45 eV (55%) on average. One reference was measured in supercritical CO₂, and one is our slope through two measured rates. No barrier of a metal precursor, or on a nitride, was checked. As a rough test of energies, one molecule's ligand exchanges in r²SCAN+rVV10 released this share of a whole cycle's measured heat, which includes the film's condensation: 72% for Al₂O₃. These checks, and any counts of repeated searches, are from calculations in our DFT code, another code. On our DFT code's structures for 81 cases, VASP's barriers and energies differed from that code's by a mean 0.016 eV in r²SCAN+rVV10 (1.4% of their mean size), by 0.009 eV or less in HSE06-D3(BJ) and RPBE (under 1%), and by 0.031 eV in rev-vdW-DF2 (3%). In the 38 quickest of 64 cases that were repeated whole, r²SCAN+rVV10's values differed by a median 0.013 eV (1%). But three of those searches ended with another path or site, and had values up to fourfold, or 1.5 eV, apart.", "In 97 random steps of this kind, searched with one potential, a second search with twice the tries found a path more than 0.1 eV lower, or one with no barrier, in 16, where barriers averaged 0.9 eV. Three slower ones hadn't ended, and neither search can find a mechanism that wasn't among its routes.", "In our DFT code, a finer k-mesh moved barriers and reaction energies by under 0.01 eV on average (under 1%), and by 0.17 eV at most.", "Energies are electronic ones, extrapolated to no smearing, with no zero-point, thermal or entropy terms and no spin–orbit coupling. They hold for this slab and coverage, and the slab's size wasn't varied for this case."], "reacting_bonds": {"site_and_mechanism": "at the grafted Ta, with the molecule's proton passed on by an OH bonded to one Si", "bonds_to_form": ["Ta110–O135", "H136–O97", "H133–N112"], "bonds_to_break": ["O135–H136", "O97–H133"], "bonds_free_to_break_or_stay": ["Ta110–N112"]}, "outcome": "One saddle was found on the path. The path's largest rise is from the path's end to the products apart.", "values": [{"quantity": "barrier", "definition": "The energy of the saddle less that of the adsorbed complex. The path itself starts 0.07 eV above the latter, and no barrier between those two was calculated.", "eV": {"r²SCAN+rVV10": 0.35, "HSE06-D3(BJ)": 0.44, "rev-vdW-DF2": 0.38, "RPBE": 0.46, "ωB97M-V on a cluster": 0.44}, "agreement": "The slab's 3 methods with dispersion span 0.09 eV, or 26% of r²SCAN+rVV10's value.", "zero_point_term_to_add_eV": {"r²SCAN+rVV10": -0.08}}, {"quantity": "saddle's energy from the gas", "definition": "The energy of the saddle less that of the reactants apart. It's negative where the saddle lies below the gas's level.", "eV": {"r²SCAN+rVV10": -0.46, "HSE06-D3(BJ)": -0.31, "rev-vdW-DF2": -0.36, "RPBE": 0.21, "ωB97M-V on a cluster": -0.29}, "agreement": "The slab's 3 methods with dispersion agree on the sign, and span 0.15 eV, or 33% of r²SCAN+rVV10's value. RPBE, without dispersion, has the opposite sign to r²SCAN+rVV10.", "zero_point_term_to_add_eV": {"r²SCAN+rVV10": 0.04}}, {"quantity": "reverse barrier", "definition": "The energy of the saddle less that of the path's end.", "eV": {"r²SCAN+rVV10": 1.02, "HSE06-D3(BJ)": 1.07, "rev-vdW-DF2": 1.0, "RPBE": 1.19, "ωB97M-V on a cluster": 1.18}, "agreement": "The slab's 3 methods with dispersion span 0.07 eV, or 7% of r²SCAN+rVV10's value.", "zero_point_term_to_add_eV": {"r²SCAN+rVV10": -0.11}}, {"quantity": "largest rise", "definition": "Each method's own largest rise from one state to a later one, between the reactants and the products, among the states that it calculated. In r²SCAN+rVV10 it's from the path's end to the products apart.", "eV": {"r²SCAN+rVV10": 1.36, "HSE06-D3(BJ)": 1.31, "rev-vdW-DF2": 1.28, "RPBE": 0.6, "ωB97M-V on a cluster": 1.38}, "agreement": "The slab's 3 methods with dispersion span 0.08 eV, or 6% of r²SCAN+rVV10's value."}, {"quantity": "adsorption energy", "definition": "The energy of the adsorbed complex less that of the reactants apart. It's negative where the gas binds, before it reacts. Only places near the reacting sites were searched.", "eV": {"r²SCAN+rVV10": -0.81, "HSE06-D3(BJ)": -0.74, "rev-vdW-DF2": -0.74, "RPBE": -0.25, "ωB97M-V on a cluster": -0.72}, "agreement": "The slab's 3 methods with dispersion agree on the sign, and span 0.07 eV, or 9% of r²SCAN+rVV10's value. RPBE, without dispersion, has the same sign as r²SCAN+rVV10.", "zero_point_term_to_add_eV": {"r²SCAN+rVV10": 0.11}}, {"quantity": "reaction energy", "definition": "The energy of the products apart less that of the reactants apart. It's negative where the step releases energy. The surface after was relaxed from this path's end, and may not be in its lowest form.", "eV": {"r²SCAN+rVV10": -0.12, "HSE06-D3(BJ)": -0.07, "rev-vdW-DF2": -0.08, "RPBE": -0.38, "ωB97M-V on a cluster": -0.09}, "agreement": "The slab's 3 methods with dispersion agree on the sign, and span 0.05 eV, or 42% of r²SCAN+rVV10's value. RPBE, without dispersion, has the same sign as r²SCAN+rVV10."}, {"quantity": "reaction energy to the lowest product found", "definition": "The same equation's energy, to the lowest product of a separate search over sites and conformers, which a learned potential proposed and DFT relaxed. No path to that product was calculated. This case's series take this value. Its route or site, before it relaxed: at the grafted Ta, with the molecule's hydrogen going straight to the NMe₂. In it Ta110 is bonded to O135, N112, O103, O132, O129 and O98; O135 is bonded to H137 and Ta110.", "eV": {"r²SCAN+rVV10": -0.41, "HSE06-D3(BJ)": -0.38, "rev-vdW-DF2": -0.38, "RPBE": -0.74}, "agreement": "The slab's 3 methods with dispersion agree on the sign, and span 0.03 eV, or 7% of r²SCAN+rVV10's value. RPBE, without dispersion, has the same sign as r²SCAN+rVV10."}, {"quantity": "reaction energy before anything leaves", "definition": "The energy of the path's end less that of the reactants apart.", "eV": {"r²SCAN+rVV10": -1.48, "HSE06-D3(BJ)": -1.38, "rev-vdW-DF2": -1.35, "RPBE": -0.98, "ωB97M-V on a cluster": -1.47}, "agreement": "The slab's 3 methods with dispersion agree on the sign, and span 0.13 eV, or 9% of r²SCAN+rVV10's value. RPBE, without dispersion, has the same sign as r²SCAN+rVV10.", "zero_point_term_to_add_eV": {"r²SCAN+rVV10": 0.14}}, {"quantity": "desorption energy of what leaves", "definition": "The energy of the products apart less that of the path's end. It includes the surface's relaxation afterwards, and no barrier to it was searched for.", "eV": {"r²SCAN+rVV10": 1.36, "HSE06-D3(BJ)": 1.31, "rev-vdW-DF2": 1.28, "RPBE": 0.6, "ωB97M-V on a cluster": 1.38}, "agreement": "The slab's 3 methods with dispersion agree on the sign, and span 0.08 eV, or 6% of r²SCAN+rVV10's value. RPBE, without dispersion, has the same sign as r²SCAN+rVV10."}], "rate_constants": {"about": "log₁₀ of rates in s⁻¹ over one saddle at one site, by harmonic transition-state theory. Each takes its method's energies, and r²SCAN+rVV10's quantum vibrations of the atoms that the zero-point terms cover, with those under 50 cm⁻¹ raised to that. The spread is that of the methods with dispersion. It isn't the whole error, since tunnelling, other paths, anharmonic motion and the other atoms' entropy are left out. None is given where a barrier is too low for the theory, or from a molecule that the method binds by under 3kT. They haven't been checked against measurements, and aren't rates of growth or etching.", "tables": [{"of": "From the gas over the saddle. It's for a free site and an ideal gas at 1 Torr, and holds while adsorbed molecules mostly desorb again. None is given where they would mostly fill the site. The products lie above this saddle, so the whole step can be far slower.", "rates": [{"celsius": 200, "log10_per_second": {"r²SCAN+rVV10": null, "HSE06-D3(BJ)": 4.8, "rev-vdW-DF2": null, "RPBE": -0.6, "ωB97M-V on a cluster": 4.6}}, {"celsius": 300, "log10_per_second": {"r²SCAN+rVV10": null, "HSE06-D3(BJ)": 4.3, "rev-vdW-DF2": 4.7, "RPBE": -0.2, "ωB97M-V on a cluster": 4.1}}, {"celsius": 400, "log10_per_second": {"r²SCAN+rVV10": 5.0, "HSE06-D3(BJ)": 3.9, "rev-vdW-DF2": 4.2, "RPBE": 0.0, "ωB97M-V on a cluster": 3.7}, "spread_in_decades": 1.3}]}, {"of": "From the adsorbed complex over the saddle. The molecule can desorb instead, so this doesn't rank gases by how readily they react. The products lie above this saddle, so the whole step can be far slower.", "rates": [{"celsius": 100, "log10_per_second": {"r²SCAN+rVV10": 8.8, "HSE06-D3(BJ)": 7.6, "rev-vdW-DF2": 8.3, "RPBE": 7.3, "ωB97M-V on a cluster": 7.6}, "spread_in_decades": 1.2}, {"celsius": 200, "log10_per_second": {"r²SCAN+rVV10": 9.5, "HSE06-D3(BJ)": 8.6, "rev-vdW-DF2": 9.2, "RPBE": 8.4, "ωB97M-V on a cluster": 8.6}, "spread_in_decades": 0.9}, {"celsius": 300, "log10_per_second": {"r²SCAN+rVV10": 10.0, "HSE06-D3(BJ)": 9.2, "rev-vdW-DF2": 9.7, "RPBE": null, "ωB97M-V on a cluster": 9.3}, "spread_in_decades": 0.8}, {"celsius": 400, "log10_per_second": {"r²SCAN+rVV10": 10.4, "HSE06-D3(BJ)": 9.7, "rev-vdW-DF2": 10.1, "RPBE": null, "ωB97M-V on a cluster": 9.7}, "spread_in_decades": 0.7}]}, {"of": "Backwards from the path's end over the saddle. The molecule can desorb instead, so this doesn't rank gases by how readily they react.", "rates": [{"celsius": 100, "log10_per_second": {"r²SCAN+rVV10": 0.3, "HSE06-D3(BJ)": -0.4, "rev-vdW-DF2": 0.6, "RPBE": -2.0, "ωB97M-V on a cluster": -1.9}, "spread_in_decades": 2.5}, {"celsius": 200, "log10_per_second": {"r²SCAN+rVV10": 2.9, "HSE06-D3(BJ)": 2.4, "rev-vdW-DF2": 3.2, "RPBE": 1.1, "ωB97M-V on a cluster": 1.2}, "spread_in_decades": 2.0}, {"celsius": 300, "log10_per_second": {"r²SCAN+rVV10": 4.6, "HSE06-D3(BJ)": 4.2, "rev-vdW-DF2": 4.9, "RPBE": 3.2, "ωB97M-V on a cluster": 3.2}, "spread_in_decades": 1.7}, {"celsius": 400, "log10_per_second": {"r²SCAN+rVV10": 5.8, "HSE06-D3(BJ)": 5.5, "rev-vdW-DF2": 6.0, "RPBE": 4.6, "ωB97M-V on a cluster": 4.7}, "spread_in_decades": 1.3}]}]}, "notes": ["HSE06-D3(BJ)'s exact exchange is on VASP's coarser grid (PRECFOCK = Fast). "], "states": {"about": "All of these are r²SCAN+rVV10's, unless a key names another method. An atom's number is its place in the cell, and a bonded neighbour is any atom within about 1.3 times the sum of the covalent radii, which at a saddle can be a mere contact. Energies count from the surface before the step, with any arriving gas far away. An imaginary wavenumber is from DFT's curvature along a direction that the optimiser's model gave, so its size is roughly a lower limit. Stiff vibrations are the harmonic ones above 1300 cm⁻¹, of the atoms around the reacting bonds alone. A slab's gap and edges are those of the whole thin slab at its k-points, surface states and underside included, so they aren't the material's own. Where a molecule has no bound empty level, its LUMO is a state of its box. The dipole is the whole cell's, and is positive where its positive end is on top. Bader's charges are from VASP's smooth valence density, in basins that critic2 found, and in tests lay up to 0.23 e from those of our DFT code (about 6% of Si's, and 10% of H's). ", "in_order": [{"state": "the surface before the step", "is": "a minimum", "lengths_Å": {"H133–N112": 3.72, "O97–H133": 0.98, "Ta110–N112": 1.95}, "stiff_vibrations_per_cm": [3344], "bonded_neighbours_Å": {"O97": "H133 0.98, Si73 1.61", "Ta110": "N112 1.95, N121 1.99, O132 1.96, O103 1.98, O129 2.02, O98 2.60", "N112": "C113 1.45, C111 1.46, Ta110 1.95", "H133": "O97 0.98"}, "bader_charges_e": {"O97": -1.51, "Ta110": 2.78, "N112": -1.25, "H133": 0.7}, "gap_eV": {"r²SCAN+rVV10": 3.61, "HSE06-D3(BJ)": 4.58}, "band_edges_from_the_vacuum_eV": {"r²SCAN+rVV10": {"highest_filled": -5.55, "lowest_empty": -1.94}, "HSE06-D3(BJ)": {"highest_filled": -6.19, "lowest_empty": -1.6}}, "dipole_e_Å": 0.39}, {"state": "the arriving gas", "is": "a molecule of H₂O", "lengths_Å": {"O135–H136": 0.96}, "stiff_vibrations_per_cm": [1629, 3778, 3882], "bonded_neighbours_Å": {"O135": "H136 0.96, H137 0.96", "H136": "O135 0.96"}, "bader_charges_e": {"O135": -1.25, "H136": 0.62}, "homo_lumo_gap_eV": {"r²SCAN+rVV10": 7.19, "HSE06-D3(BJ)": 7.95}}, {"state": "the adsorbed complex", "is": "a minimum off the path, the lowest that was found with the gas whole, which may lie at another site", "energy_eV": -0.81, "lengths_Å": {"O135–H136": 0.97, "O135–H130": 1.52, "H137–O104": 1.77}, "stiff_vibrations_per_cm": [1666, 3304, 3401, 3780], "bonded_neighbours_Å": {"O104": "H107 1.01, Si82 1.62", "H130": "O98 1.03", "O135": "H136 0.97, H137 0.98", "H136": "O135 0.97", "H137": "O135 0.98"}, "bader_charges_e": {"O104": -1.51, "H130": 0.69, "O135": -1.36, "H136": 0.69, "H137": 0.71, "sum over the atoms from the gas": 0.03}, "gap_eV": {"r²SCAN+rVV10": 3.75, "HSE06-D3(BJ)": 4.71}, "dipole_e_Å": 0.35}, {"state": "the path's start", "is": "a minimum", "energy_eV": -0.74, "lengths_Å": {"Ta110–O135": 2.28, "H136–O97": 1.9, "H133–N112": 3.4, "O135–H136": 0.98, "O97–H133": 0.97, "Ta110–N112": 1.98}, "other_bonds_since_the_reactants": "O98–Ta110 parted"}, {"state": "the saddle", "is": "a saddle", "energy_eV": -0.46, "lengths_Å": {"Ta110–O135": 2.2, "H136–O97": 1.66, "H133–N112": 1.54, "O135–H136": 1.0, "O97–H133": 1.08, "Ta110–N112": 2.11}, "angles_deg": {"H136–O135–Ta110": 114, "N112–Ta110–O135": 76, "O135–H136–O97": 158, "H133–O97–H136": 80, "O97–H133–N112": 159, "Ta110–N112–H133": 108}, "imaginary_wavenumber_per_cm": 236, "stiff_vibrations_per_cm": [1645, 1910, 3135, 3324], "bonded_neighbours_Å": {"O97": "H133 1.08, Si73 1.61", "Ta110": "O129 1.89, O103 1.95, O132 2.07, O135 2.20, N121 2.00, N112 2.11", "N112": "C113 1.47, C111 1.47, Ta110 2.11", "H133": "O97 1.08", "O135": "H137 0.99, H136 1.00, Ta110 2.20", "H136": "O135 1.00"}, "bader_charges_e": {"O97": -1.52, "Ta110": 2.88, "N112": -1.25, "H133": 0.64, "O135": -1.33, "H136": 0.68}, "gap_eV": {"r²SCAN+rVV10": 3.23, "HSE06-D3(BJ)": 4.21}, "dipole_e_Å": 0.59, "other_bonds_since_the_reactants": "O98–Ta110 parted"}, {"state": "the path's end", "is": "a minimum", "energy_eV": -1.48, "lengths_Å": {"Ta110–O135": 1.99, "H136–O97": 0.99, "H133–N112": 1.02, "O135–H136": 1.71, "O97–H133": 2.12, "Ta110–N112": 2.31}, "stiff_vibrations_per_cm": [1456, 3228, 3364, 3612], "bonded_neighbours_Å": {"O97": "H136 0.99, Si73 1.62", "Ta110": "O129 1.93, O103 1.96, O135 1.99, O132 2.02, N121 2.01, N112 2.31", "N112": "H133 1.02, C113 1.48, C111 1.48, Ta110 2.31", "H133": "N112 1.02", "O135": "H137 0.97, Ta110 1.99", "H136": "O97 0.99"}, "bader_charges_e": {"O97": -1.49, "Ta110": 2.9, "N112": -1.2, "H133": 0.48, "O135": -1.32, "H136": 0.67}, "gap_eV": {"r²SCAN+rVV10": 4.01, "HSE06-D3(BJ)": 4.97}, "dipole_e_Å": 0.68, "other_bonds_since_the_reactants": "O98–Ta110 parted"}, {"state": "the surface after the step", "is": "a minimum", "lengths_Å": {"Ta110–O135": 1.93, "H136–O97": 0.98, "O135–H136": 1.73}, "stiff_vibrations_per_cm": [3385, 3637], "bonded_neighbours_Å": {"O97": "H136 0.98, Si73 1.61", "Ta110": "O129 1.89, O135 1.93, O103 1.99, O132 2.00, O98 2.50, N121 2.00", "O135": "H137 0.97, Ta110 1.93", "H136": "O97 0.98"}, "bader_charges_e": {"O97": -1.5, "Ta110": 2.89, "O135": -1.24, "H136": 0.68}, "gap_eV": {"r²SCAN+rVV10": 3.59, "HSE06-D3(BJ)": 4.55}, "band_edges_from_the_vacuum_eV": {"r²SCAN+rVV10": {"highest_filled": -5.81, "lowest_empty": -2.23}, "HSE06-D3(BJ)": {"highest_filled": -6.45, "lowest_empty": -1.9}}, "dipole_e_Å": 0.22}, {"state": "the leaving gas", "is": "a molecule of C₂H₇N", "lengths_Å": {"H133–N112": 1.01}, "stiff_vibrations_per_cm": [1473, 3490], "bonded_neighbours_Å": {"N112": "H133 1.01, C111 1.45, C113 1.45", "H133": "N112 1.01"}, "bader_charges_e": {"N112": -1.14, "H133": 0.39}, "homo_lumo_gap_eV": {"r²SCAN+rVV10": 5.13, "HSE06-D3(BJ)": 5.61}}]}, "structures": {"about": "Positions in Å of the reacting groups and the atoms that hold them, with the vacuum along +z. The slab is periodic in its plane, so two bonded atoms may be printed a cell apart. The minima and saddles are r²SCAN+rVV10's.", "the path's start": "Si73 4.92 7.48 12.38; O97 5.04 8.11 13.89; O103 4.85 11.71 14.25; Ta110 4.24 11.71 16.12; C111 7.04 10.70 16.32; N112 5.67 10.50 16.77; C113 5.54 9.31 17.59; H114 7.12 11.58 15.68; H115 7.41 9.83 15.76; H116 7.71 10.85 17.18; H117 6.19 9.37 18.48; H118 4.51 9.19 17.91; H119 5.84 8.41 17.03; N121 3.08 11.37 17.71; O129 5.11 13.33 16.62; O132 2.50 12.67 15.33; H133 5.94 8.30 14.19; O135 3.23 9.83 15.34; H136 3.84 9.27 14.81; H137 2.45 10.02 14.77", "the saddle": "Si73 4.87 7.48 12.48; O97 4.76 8.11 13.95; O103 4.89 11.63 14.24; Ta110 4.22 11.18 16.01; C111 6.90 9.84 16.08; N112 5.48 9.48 16.01; C113 5.19 8.38 16.94; H114 7.14 10.57 15.30; H115 7.52 8.96 15.90; H116 7.16 10.27 17.05; H117 5.44 8.66 17.97; H118 4.14 8.11 16.89; H119 5.79 7.50 16.67; N121 3.24 10.78 17.71; O129 5.42 12.34 16.89; O132 2.61 12.36 15.47; H133 5.25 8.72 14.69; O135 2.96 9.61 15.11; H136 3.46 8.96 14.55; H137 2.16 9.92 14.63", "the path's end": "Si73 4.89 7.45 12.40; O97 4.97 8.00 13.92; O103 4.92 11.73 14.25; Ta110 4.20 11.30 16.02; C111 7.33 10.60 16.08; N112 6.03 9.89 15.99; C113 5.98 8.78 16.96; H114 7.39 11.34 15.28; H115 8.15 9.88 15.96; H116 7.41 11.10 17.04; H117 6.03 9.18 17.97; H118 5.04 8.24 16.83; H119 6.82 8.09 16.79; N121 3.65 10.81 17.89; O129 5.33 12.66 16.78; O132 2.59 12.43 15.56; H133 5.99 9.47 15.06; O135 3.37 9.65 15.29; H136 4.26 8.55 14.32; H137 2.50 9.75 14.86"}, "run_times": ["search for the lowest product with the learned potential PET-MAD and D3(BJ), 4 runs (137 to 158 atoms): 538 to 1,082 s each on 16 vCPUs (AMD EPYC).", "first guesses at the step's saddles with the learned potential PET-MAD and D3(BJ), 4 runs (137 to 158 atoms): 570 to 1,104 s each on 16 vCPUs (AMD EPYC, Intel Xeon).", "relaxations with a learned potential, and not DFT, 5 runs (127 to 148 atoms): 20 to 57 s each on one shared H100.", "checks of the proposed structures with the learned potential PET-MAD and D3(BJ), 5 runs (137 to 158 atoms): 84 to 329 s each on 8 vCPUs (AMD EPYC, Intel Xeon).", "search for the step's paths with the learned potential PET-MAD and D3(BJ) (137 atoms): 9,147 s on 16 vCPUs (AMD EPYC).", "searches for saddles and their ends with a learned potential, and not DFT, 3 runs (137 atoms): 28 to 359 s each on one shared H100.", "single points of a molecule or a capped cluster in HSE06-D3(BJ), ωB97M-V, r²SCAN+rVV10, in a triple-zeta basis, in PySCF, 5 runs (24 to 34 atoms): 251 to 450 s each on 16 vCPUs (AMD EPYC, Intel Xeon).", "single points of a molecule or a capped cluster in HSE06-D3(BJ), ωB97M-V, r²SCAN+rVV10, in a triple-zeta basis, in PySCF, 2 runs (3 to 10 atoms): 15 to 35 s each on 8 vCPUs (AMD EPYC)."]}